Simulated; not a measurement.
{"property": "capture of carriers at a defect's level", "host": "rutile TiO₂", "formula": "TiO2", "space_group": "P4_2/mnm", "defect": "Au on a site of Ti", "symbol": "Au_Ti", "level": "(-1/-2)", "series": ["Capture at the levels of Au_Ti in rutile TiO₂", "Capture at the (-1/-2) level of Au_Ti in rutile TiO₂, alone and with a neighbouring defect", "Capture at the (-1/-2) level of defects on a site of Ti in rutile TiO₂", "Capture at the (-1/-2) level of Au on a cation's site, in several hosts"], "method": "Every value is calculated by DFT, and not measured, in our plane-wave PAW DFT code. Each is under its method's name: the screened hybrid HSE06; DD-r²SCAN, which is r²SCAN with a share of 1/ε∞ = 0.143 of unscreened exact exchange; the middle-range hybrid HISS; or plain r²SCAN, whose gap is too narrow. The cell has 144 sites, on r²SCAN's lattice, with one mean-value k-point and smooth cutoffs centred on 510 eV (HSE06 and HISS) and 540 eV (DD-r²SCAN and r²SCAN). Each charge's start came from a search of many sites, shapes and spins in r²SCAN and HSE06. HSE06 relaxed those starts. To find two states that a downhill path joins, one charge's structure is then given the other charge and relaxed. Each method relaxed both states at those spins, and followed each along the line through the minima, with closed shells kept unpolarised. Lower electronic states were searched for at both minima's structures, and not at the other points. The points take a looser SCF tolerance than the default, which moved a test's energy by under 0.2 meV. Where the carrier leaves its orbital on the defect, the difference of the two curves is extended as a straight line. Levels have Kumagai and Oba's correction (Phys. Rev. B 89, 195205), and count from that method's own band edges. The ions beyond the cell are added, as a second vibration that a point charge displaces, to the relaxation energies, Huang–Rhys factors, light, barriers and cross-sections. Cross-sections follow Alkauskas, Yan and Van de Walle (Phys. Rev. B 90, 075202), on each method's anharmonic curves. All take HSE06's electron–phonon coupling with the bands within 26 meV of the edge, uncorrected for the cell's charge, and a point charge's Sommerfeld factor at HSE06's harmonic mean mass. That analysis is by our own code. There is no spin–orbit coupling, dispersion term, vibrational entropy or narrowing of the gap by vibrations.", "lab_check": {"result": "This kind missed most of the marks that were set before it was compared with measurements. Only its levels passed. The figures are HSE06's, mostly for Si, Ge and GaN, and no gate oxide or silicon nitride was checked.", "levels": "Passed in HSE06 and DD-r²SCAN, and missed in the other two. 55 of 57 were found, and missed by 0.13 eV on average (10% of the gap), and by up to 0.67. DD-r²SCAN's missed by 0.13, HISS's by 0.18 and r²SCAN's by 0.28. Differences within a host missed by 0.14 eV, which is 90% of their mean size, though those over 0.2 eV had the right sign in 93% of pairs. The only three in oxides (Ga₂O₃ and ZnO) were all about 0.4 eV too shallow (34 to 71% of their depth). HSE06's gaps of GaN and AlN are 8% too narrow, and the other hybrids' 5 to 16% too wide. Oxides' gaps may be further off.", "relaxation_energies": "Missed. 20 were too large by 0.17 eV on average (53% of the measured mean), as an offset and not a factor, and the other hybrids' were larger still. In GaN about 0.07 eV of that comes from how the measured ones are defined. Changes within a host were good to 28%, and those over 0.1 eV had the right sign in 96% of pairs. Ten phonon energies were 37% too low, largely as they leave out the ions beyond the cell.", "light": "Missed. All 16 energies were too low, by 0.45 eV on average (17%; DD-r²SCAN's missed by 12% and HISS's by 11%) and by up to 1.3 in ZnO, though changes over 0.2 eV within a host all had the right sign. Ten widths in GaN were within 11% on average, but their order was unreliable.", "cross_sections": "Missed badly. 30 of 44 got a value. The 16 that release under three times their relaxation energy were off by a median factor of 10, and by up to 10⁵. The other 14 were off by a median factor of about 6,000, and by up to 10¹⁰ or more, nearly all too low, as were all 7 at attractive centres.", "barriers": "Missed. The cross-sections' own had a value for only 11, which missed by 0.02 eV on average, or as much as their size. Of the 16 classical barriers on the curves, 8 were under 0.1 eV, and the rest were 0.12 to 2.3 eV. So a high barrier or a small cross-section here doesn't show that the real capture is slow."}, "known_error": "A random sample, of 69 levels of 25 defects, was repeated in HSE06 in a cell about twice as large, at one k-point. In gaps over 2 eV the levels moved by 0.3% of the gap on average, the relaxation energies by 1.5% of their mean and the barriers by 5% of theirs. In narrower gaps those were 1.3%, 7% and 27%, the last mostly in a few cases. Cross-sections typically moved under twofold, but at worst by over 10⁵ (in Ge). By the later, fuller set of those repeats, about one in nine distances between the minima, and one in seven Huang–Rhys factors, moved by 10% or more. Searching 26 crossings in all coordinates changed their barriers by about 20% of their mean, and lowered 5 by over 0.1 eV. In a small cell, VASP's HSE06 repeated 172 sums of the two relaxation energies to 0.3% of their mean in the wider gaps, and to 0.5% in the narrower. In one more it ended in another electronic state, and was 55% higher. A barrier that rests on an extended curve is rough. Searching 47 defects again, with three times the random moves, found a state that was over 0.1 eV lower at 5 of their 154 stable charges (3%), all in oxides.", "definitions": "Q is the mass-weighted distance along the straight line from the higher charge's minimum (x = 0) to the lower's (x = 1). A charge's relaxation energy is its energy at the other's structure above its own minimum. Its phonon energy is from the cell's curvature along Q about that minimum, and its Huang–Rhys factor counts the phonons in its relaxation. A barrier on the curves is the least classical energy at which the two states meet, with the carrier at its band's edge. Tunnelling or a crossing off the line can make a real activation energy far lower, and a repulsive centre's field adds to it. Marcus's is (released − λ)²/4λ, for the mean relaxation energy λ, where the two are within twofold. A capture is inverted if it releases more than the final charge's relaxation energy. Light's energies are vertical ones, between the level and that band's edge. They're given where they lie in the gap and both charges keep the carrier on the defect, and don't show that it glows. A width is at half height, for a Gaussian. It takes one vibration along the line for all those in the cell, and so is narrower than they would give wherever soft and stiff ones both take part. A cross-section is for direct capture by many phonons alone, into one final structure, and is the coefficient over √(3kT/m), with the density-of-states mass. It leaves out capture through excited or hydrogen-like states, other vibrations, Auger capture and light, so a real one can be far larger. The carrier is taken to be in its band, though many oxides trap holes by themselves. A host's atom between the sites, with an empty site beside it, has sometimes just swung aside by about 1 Å, with its bonds whole. A small v is a vacancy.", "notes_with_values_in_HSE06_unless_they_name_another_method": ["This host has a very soft polar vibration, so its values depend more than most on the cell and the lattice.", "In this host HSE06 traps a hole with no defect, about 0.23 eV from its band's edge, and an electron about 0.21 eV from its own. So a defect binds one only by as much as its level is deeper than that."], "band_gap_eV": {"HSE06": 3.42, "DD-r²SCAN": 3.47, "HISS": 4.16, "r²SCAN": 2.22}, "level_above_valence_band_eV": {"HSE06": 2.31, "DD-r²SCAN": 2.3, "HISS": 2.83, "r²SCAN": 1.62}, "distance_between_the_minima_u½Å": {"HSE06": 1.81, "DD-r²SCAN": 1.8, "HISS": 1.68, "r²SCAN": 1.45}, "longest_move_of_an_atom_Å": {"HSE06": 0.15, "DD-r²SCAN": 0.14, "HISS": 0.16, "r²SCAN": 0.13}, "part_of_each_relaxation_energy_from_ions_beyond_the_cell_eV": 0.26, "states": [{"charge": -1, "net_spin_μB": 0, "structure_in_HSE06": "One Au lies on a 6-fold site of Ti, with 6 O at 1.99 to 2.44 Å.", "relaxation_energy_eV": {"HSE06": 1.11, "DD-r²SCAN": 1.07, "HISS": 1.29, "r²SCAN": 0.87}, "phonon_energy_meV": {"HSE06": 50, "DD-r²SCAN": 49, "HISS": 59, "r²SCAN": 52}, "Huang_Rhys_factor": {"HSE06": 20.0, "DD-r²SCAN": 19.0, "HISS": 20.0, "r²SCAN": 14.0}}, {"charge": -2, "net_spin_μB": 1, "structure_in_HSE06": "One Au lies on a 6-fold site of Ti, with 6 O at 2.09 to 2.40 Å.", "relaxation_energy_eV": {"HSE06": 1.0, "DD-r²SCAN": 0.95, "HISS": 1.19, "r²SCAN": 0.73}, "phonon_energy_meV": {"HSE06": 44, "DD-r²SCAN": 43, "HISS": 53, "r²SCAN": 45}, "Huang_Rhys_factor": {"HSE06": 19.0, "DD-r²SCAN": 19.0, "HISS": 20.0, "r²SCAN": 13.0}}], "electron_capture": {"reaction": "Au_Ti(-1) + e⁻ → Au_Ti(-2)", "centre": "repulsive", "energy_released_eV": {"HSE06": 1.11, "DD-r²SCAN": 1.18, "HISS": 1.33, "r²SCAN": 0.6}, "barrier_rests_on_an_extended_curve_in": "HSE06, DD-r²SCAN and HISS", "barrier_on_the_curves_eV": {"HSE06": 0.0, "DD-r²SCAN": 0.02, "HISS": 0.0, "r²SCAN": 0.01}, "Marcus's_barrier_eV": {"HSE06": 0.0, "DD-r²SCAN": 0.01, "HISS": 0.0, "r²SCAN": 0.01}, "emitted_light_eV": {"HSE06": 0.11, "DD-r²SCAN": 0.22, "HISS": 0.13}, "absorbed_light_that_frees_the_carrier_eV": {"HSE06": 2.21, "DD-r²SCAN": 2.24, "HISS": 2.62, "r²SCAN": 1.47}, "direct_multiphonon_cross_section_at_300_K_cm²": {"HSE06": 1.3e-14, "DD-r²SCAN": 9.7e-15, "HISS": 9.7e-15, "r²SCAN": 8.2e-15}, "its_range_among_the_hybrids_in_decades": 0.1, "in_HSE06": {"coupling_eV_per_u½Å": 0.05, "coupling_taken_at": "Au_Ti(-2)", "Sommerfeld_factor_at_300_K": 0.88, "coefficient_at_300_K_cm³_per_s": 1.6e-07, "cross_section_cm²": {"150 K": 1.8e-14, "450 K": 1e-14}, "its_activation_energy_near_300_K_eV": -0.01}}, "hole_capture": {"reaction": "Au_Ti(-2) + h⁺ → Au_Ti(-1)", "centre": "attractive", "energy_released_eV": {"HSE06": 2.31, "DD-r²SCAN": 2.3, "HISS": 2.83, "r²SCAN": 1.62}, "Marcus's_barrier_eV": {"HSE06": 0.38, "DD-r²SCAN": 0.41, "HISS": 0.51, "r²SCAN": 0.21}, "emitted_light_eV": {"HSE06": 1.21, "DD-r²SCAN": 1.23, "HISS": 1.54, "r²SCAN": 0.75}, "its_width_at_0_K_eV": {"HSE06": 0.58, "DD-r²SCAN": 0.57, "HISS": 0.65, "r²SCAN": 0.55}, "absorbed_light_that_frees_the_carrier_eV": {"HSE06": 3.31, "DD-r²SCAN": 3.25, "HISS": 4.02}, "doubts_on_the_cross_section": "The coupling along the line is very weak, as it is where symmetry forbids it, so other vibrations, or a band just past the edge, may carry the capture. With the coupling at Au_Ti(-2) instead, HSE06 gives 1.2e-24 cm². An attractive centre often captures much faster through its hydrogen-like states.", "direct_multiphonon_cross_section_at_300_K_cm²": {"HSE06": 2.4e-23, "DD-r²SCAN": 1.5e-23, "HISS": 1.6e-24, "r²SCAN": 9e-22}, "its_range_among_the_hybrids_in_decades": 1.2, "in_HSE06": {"coupling_eV_per_u½Å": 0.0, "coupling_taken_at": "Au_Ti(-1)", "Sommerfeld_factor_at_300_K": 1.6, "coefficient_at_300_K_cm³_per_s": 1.7e-16, "cross_section_cm²": {"150 K": 1.4e-23, "450 K": 5.9e-23}, "its_activation_energy_near_300_K_eV": 0.05}}, "agreement_between_methods": {"the_level_lies": {"in the gap's upper half": "HSE06, DD-r²SCAN, HISS and r²SCAN"}, "the_lower_barrier_on_the_curves_is": {"the electron's": "HSE06, DD-r²SCAN, HISS and r²SCAN"}, "the_electron's_capture_is": {"inverted": "HSE06, DD-r²SCAN and HISS", "not inverted": "r²SCAN"}, "the_hole's_capture_is": {"inverted": "HSE06, DD-r²SCAN, HISS and r²SCAN"}, "range_of_λ_among_the_hybrids_as_percent_of_its_mean": 21}, "atoms_in_HSE06": {"orbital_that_takes_the_carrier": "By Löwdin's projections at x = 0.5 and one k-point, which can make like atoms differ, it has 37% on Au1 (mostly d), 9% on O1 (mostly p), 9% on O2 (mostly p), 7% on O3 (mostly p) and 7% on O4 (mostly p), and 1% on the half of the atoms that is furthest from the defect.", "bonds_and_near_distances_that_change_most_Å_from_-1_to_-2": ["O2–Au1 1.989 → 2.137", "O1–Au1 1.989 → 2.137", "O7–Ti3 2.056 → 1.960", "Ti2–O2 1.973 → 1.877", "Ti1–O1 1.972 → 1.876", "O3–Au1 1.997 → 2.090"], "columns": "atom | place at x = 0, in Å from the defect's middle | move to x = 1, in Å | moments at x = 0 and 1, in μB | Bader charges likewise", "nearest_atoms": ["Au1 | 0.00 0.00 0.00 | 0.00 0.00 0.00 | 0.00 0.54 | 1.36 1.09", "O1 | 0.88 0.89 -1.55 | 0.06 0.07 -0.12 | 0.00 0.09 | -1.11 -1.12", "O2 | -0.89 -0.88 1.55 | -0.07 -0.06 0.12 | 0.00 0.09 | -1.11 -1.12", "O3 | 1.41 -1.41 0.00 | 0.06 -0.06 0.00 | 0.00 0.07 | -1.11 -1.12", "O4 | -1.41 1.41 0.00 | -0.07 0.07 0.00 | 0.00 0.07 | -1.11 -1.12", "O5 | -1.08 -1.08 -1.91 | 0.02 0.02 0.03 | 0.00 0.00 | -1.11 -1.12", "O6 | 1.07 1.08 1.91 | -0.02 -0.02 -0.03 | 0.00 0.00 | -1.11 -1.12", "Ti1 | 2.27 2.28 -1.43 | -0.01 -0.01 -0.01 | 0.00 0.02 | 2.45 2.44", "Ti2 | -2.28 -2.27 1.43 | 0.01 0.01 0.01 | 0.00 0.02 | 2.45 2.44", "O7 | 3.18 -3.18 0.00 | 0.03 -0.03 0.00 | 0.00 0.01 | -1.23 -1.24", "Ti3 | 4.63 -4.63 0.00 | -0.04 0.04 0.00 | 0.00 0.00 | 2.45 2.45"]}, "curves_in_HSE06": {"columns": "x | Q in u½Å | the cell's energy in eV above its own minimum, of Au_Ti(-1) | of Au_Ti(-2). Brackets mark a point that the curve leaves out, as one charge's electrons are changing their state there or before it, and a dash one that wasn't obtained.", "points": ["-1.48 | -2.67 | 2.628 | –", "-1.12 | -2.03 | 1.423 | –", "-0.76 | -1.38 | 0.621 | –", "-0.39 | -0.71 | 0.155 | (1.200)", "0.00 | 0.00 | 0.000 | 0.744", "0.25 | 0.45 | 0.058 | 0.427", "0.50 | 0.90 | 0.225 | 0.192", "0.75 | 1.36 | 0.492 | 0.048", "1.00 | 1.81 | 0.850 | 0.000", "1.43 | 2.58 | 1.647 | 0.139", "1.89 | 3.41 | 2.720 | 0.593", "2.38 | 4.29 | (3.833) | 1.349", "3.01 | 5.45 | – | 2.652"]}, "host_crystal": {"primitive_cell_Å": ["0.0000 0.0000 2.9532", "4.5962 0.0000 0.0000", "0.0000 4.5962 0.0000"], "supercell_matrix": [[3, 0, 2], [-3, 2, 0], [-3, 0, 2]], "nearest_image_Å": 12.8, "means_over_directions_in_r²SCAN": {"optical_permittivity": 7.0, "static_permittivity": 562.0, "mean_longitudinal_optical_phonon_meV": 95}, "masses_of_one_band_and_valley_in_HSE06": {"electron": {"density_of_states": 0.89, "harmonic_mean": 0.84}, "hole": {"density_of_states": 2.6, "harmonic_mean": 2.6}}}, "run_times": ["HSE06 relaxation and search for lower electronic states in our DFT code, 3 runs (144 atoms): 37 to 84 s each on one H100.", "HSE06 in our DFT code: both charges' relaxations, the points of both curves, and the searches for lower electronic states (144 atoms): 235 s on one H100.", "HSE06 relaxation of the perfect supercell, and band edges in the primitive cell, in our DFT code (144 atoms): 18 s on one H200.", "HSE06 electron–phonon couplings with the band edges in our DFT code (144 atoms): 127 s on one H100.", "DD-r²SCAN in our DFT code: both charges' relaxations, the points of both curves, and the searches for lower electronic states (144 atoms): 253 s on one H100.", "DD-r²SCAN relaxation of the perfect supercell, and band edges in the primitive cell, in our DFT code (144 atoms): 30 s on one H200.", "HISS in our DFT code: both charges' relaxations, the points of both curves, and the searches for lower electronic states (144 atoms): 353 s on one H100.", "HISS relaxation of the perfect supercell, and band edges in the primitive cell, in our DFT code (144 atoms): 29 s on one H100.", "r²SCAN in our DFT code: both charges' relaxations, the points of both curves, and the searches for lower electronic states (144 atoms): 987 s on 32 vCPUs (AMD EPYC 9755).", "r²SCAN relaxation of the perfect supercell, and band edges in the primitive cell, in our DFT code (144 atoms): 14 s on 32 vCPUs (AMD EPYC)."]}